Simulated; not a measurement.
{"formula": "SrHI3O9", "space_group": "P2_1/c", "property": "formation and cohesive energy", "units": {"formation energy": "eV per atom", "cohesive energy": "eV per atom"}, "notes": ["These energies are for 0 K, without zero-point motion, and without spin–orbit coupling unless their method names it.", "The starting structure is a calculated one from the Open Quantum Materials Database, with 56 atoms in the primitive cell.", "A method without structure_from relaxed the crystal itself. Its time sums all of its runs on this crystal, with any search of magnetic orders. A method with structure_from starts from that ground state, whose runs its time leaves out, and so does one with relaxed_again_from, which then relaxes the crystal by its own method. Runs on elements and free atoms, which many crystals share, are mostly left out too. Machines differ, so like runs' times can differ severalfold. K-points are counted before symmetry."], "calculated": {"the local density approximation": [{"method": "LDA", "program": "our DFT code", "notes": ["Its PAW files were made for PBE, and in tests two programs' LDA formation energies typically differed by 0.01 eV per atom, and by 0.02 in oxides."], "values": {"formation energy": -1.167}, "vCPU_hours": 1.1, "longest_run": "Our DFT code, LDA single point with band energies (56 atoms, 16 k-points, bands at 30 k-points): 68 s on 16 vCPUs (AMD EPYC)"}], "GGAs": [{"method": "BLYP", "program": "our DFT code", "caution": "Some of these results are doubtful; see the notes after them.", "values": {"formation energy": -0.778}, "vCPU_hours": 1.1, "longest_run": "Our DFT code, BLYP single point with band energies (56 atoms, 12 k-points, bands at 24 k-points): 67 s on 16 vCPUs (AMD EPYC)", "notes_on_the_results": {"notes": ["Its relaxation moved far from the starting structure, so its bonding may differ from the real crystal's."]}}, {"method": "PBE", "program": "VASP 6.6.1", "values": {"formation energy": -0.858}}, {"method": "PBE", "program": "our DFT code", "values": {"formation energy": -0.839}, "vCPU_hours": 1.2, "longest_run": "Our DFT code, PBE single point with band energies (56 atoms, 12 k-points, bands at 43 k-points): 62 s on 16 vCPUs (Intel Xeon)"}, {"method": "PBEsol", "program": "our DFT code", "values": {"formation energy": -0.939}, "vCPU_hours": 0.6, "longest_run": "Our DFT code, PBEsol single point (56 atoms, 48 k-points): 32 s on 16 vCPUs (AMD EPYC)"}, {"method": "PBEsol", "program": "VASP 6.6.1", "values": {"formation energy": -0.959}}, {"method": "revPBE", "program": "our DFT code", "caution": "Some of these results are doubtful; see the notes after them.", "values": {"formation energy": -0.694}, "vCPU_hours": 1.1, "longest_run": "Our DFT code, revPBE single point with band energies (56 atoms, 12 k-points, bands at 43 k-points): 93 s on 16 vCPUs (Intel Xeon)", "notes_on_the_results": {"notes": ["Its relaxation moved far from the starting structure, so its bonding may differ from the real crystal's.", "Its formation energy is from fcc Sr (space group Fm-3m, ferromagnetic in revPBE, unlike the real metal), H₂ molecules, solid I₂ (space group Cmce) and O₂ molecules."]}}, {"method": "RPBE", "program": "our DFT code", "caution": "Some of these results are doubtful; see the notes after them.", "values": {"formation energy": -0.692}, "vCPU_hours": 0.67, "longest_run": "Our DFT code, RPBE single point (56 atoms, 48 k-points): 38 s on 16 vCPUs (Intel Xeon)", "notes_on_the_results": {"notes": ["Its relaxation moved far from the starting structure, so its bonding may differ from the real crystal's.", "Its formation energy is from fcc Sr (space group Fm-3m, ferromagnetic in RPBE, unlike the real metal), H₂ molecules, solid I₂ (space group Cmce) and O₂ molecules."]}}], "GGAs with dispersion forces": [{"method": "BEEF-vdW", "program": "VASP 6.6.1", "values": {"formation energy": -0.864}}, {"method": "optB86b-vdW", "program": "VASP 6.6.1", "values": {"formation energy": -0.984}}, {"method": "optB88-vdW", "program": "VASP 6.6.1", "values": {"formation energy": -1.007}}, {"method": "PBE+D3", "program": "our DFT code", "values": {"formation energy": -0.917}, "vCPU_hours": 0.81, "longest_run": "Our DFT code, PBE+D3 single point (56 atoms, 48 k-points): 42 s on 16 vCPUs (Intel Xeon)"}, {"method": "rev-vdW-DF2", "program": "VASP 6.6.1", "values": {"formation energy": -0.969}}, {"method": "revPBE+D3", "program": "our DFT code", "values": {"formation energy": -0.849}, "vCPU_hours": 0.82, "longest_run": "Our DFT code, revPBE+D3 single point with band energies (56 atoms, 12 k-points, bands at 47 k-points): 61 s on 16 vCPUs (Intel Xeon)"}, {"method": "rVV10", "program": "VASP 6.6.1", "values": {"formation energy": -0.99}}, {"method": "vdW-DF-cx", "program": "VASP 6.6.1", "values": {"formation energy": -0.949}}, {"method": "vdW-DF2", "program": "VASP 6.6.1", "values": {"formation energy": -0.96}}, {"method": "vdW-DF3-opt2", "program": "VASP 6.6.1", "values": {"formation energy": -1.006}}], "meta-GGAs": [{"method": "LAK", "program": "VASP 6.6.1", "values": {"formation energy": -0.985}}, {"method": "MS2", "program": "VASP 6.6.1", "values": {"formation energy": -0.925}}, {"method": "revTPSS", "program": "VASP 6.6.1", "notes": ["In our tests this functional took one or more elements, which it isn't run on, to energies that seem too low by over 0.1 eV per atom. A compound could do the same."], "values": {"formation energy": -0.844}}, {"method": "r²SCAN", "program": "our DFT code", "values": {"formation energy": -0.909, "cohesive energy": 3.3}, "vCPU_hours": 0.94, "longest_run": "Our DFT code, r²SCAN relaxation (56 atoms, 12 k-points, 10 steps): 1.9 min on 16 vCPUs (Intel Xeon)", "notes_on_the_results": {"notes": ["Its formation energy is from fcc Sr (space group Fm-3m, ferromagnetic in r²SCAN, unlike the real metal; the moments lower it by about 8 meV per atom), H₂ molecules, solid I₂ (space group Cmce) and O₂ molecules."]}}, {"method": "r²SCAN", "program": "VASP 6.6.1", "values": {"formation energy": -0.944, "cohesive energy": 3.31}, "notes_on_the_results": {"notes": ["Its formation energy is from fcc Sr (space group Fm-3m, ferromagnetic in r²SCAN, unlike the real metal; the moments lower it by about 8 meV per atom), H₂ molecules, solid I₂ (space group Cmce) and O₂ molecules."]}}, {"method": "r²SCAN+D3", "program": "our DFT code", "values": {"formation energy": -0.95}, "vCPU_hours": 1.0, "longest_run": "Our DFT code, r²SCAN+D3 single point with band energies (56 atoms, 16 k-points, bands at 47 k-points): 63 s on 16 vCPUs (AMD EPYC)", "notes_on_the_results": {"notes": ["Its formation energy is from fcc Sr (space group Fm-3m, ferromagnetic in r²SCAN+D3, unlike the real metal; the moments lower it by about 8 meV per atom), H₂ molecules, solid I₂ (space group Cmce) and O₂ molecules."]}}, {"method": "r²SCAN+D4", "program": "our DFT code", "values": {"formation energy": -0.952}, "vCPU_hours": 1.0, "longest_run": "Our DFT code, r²SCAN+D4 single point with band energies (56 atoms, 16 k-points, bands at 47 k-points): 1.7 min on 16 vCPUs (Intel Xeon)", "notes_on_the_results": {"notes": ["Its formation energy is from fcc Sr (space group Fm-3m, ferromagnetic in r²SCAN+D4, unlike the real metal; the moments lower it by about 8 meV per atom), H₂ molecules, solid I₂ (space group Cmce) and O₂ molecules."]}}, {"method": "r²SCAN+rVV10", "program": "our DFT code", "values": {"formation energy": -0.972, "cohesive energy": 3.42}, "vCPU_hours": 0.83, "longest_run": "Our DFT code, r²SCAN+rVV10 single point (56 atoms, 48 k-points): 60 s on 16 vCPUs (Intel Xeon)", "notes_on_the_results": {"notes": ["Its formation energy is from fcc Sr (space group Fm-3m, ferromagnetic in r²SCAN+rVV10, unlike the real metal; the moments lower it by about 8 meV per atom), H₂ molecules, solid I₂ (space group Cmce) and O₂ molecules."]}}, {"method": "SCAN", "program": "VASP 6.6.1", "values": {"formation energy": -0.971}, "notes_on_the_results": {"notes": ["Its formation energy is from fcc Sr (space group Fm-3m, ferromagnetic in SCAN, unlike the real metal), H₂ molecules, solid I₂ (space group Cmce) and O₂ molecules."]}}, {"method": "r²SCAN+rVV10, corrected for spin–orbit coupling", "program": "our DFT code", "structure_from": "r²SCAN+rVV10", "spin_orbit_shift_from": {"formation energy": "r²SCAN+rVV10+SOC in our DFT code"}, "values": {"formation energy": -0.958}, "vCPU_hours": 0.26, "longest_run": "Our DFT code, r²SCAN+rVV10+SOC single point with band energies (56 atoms, 8 k-points, bands at 11 k-points): 58 s on 16 vCPUs (Intel Xeon)", "notes_on_the_results": {"notes": ["Its formation energy is from fcc Sr (space group Fm-3m, ferromagnetic in r²SCAN+rVV10, unlike the real metal; the moments lower it by about 8 meV per atom), H₂ molecules, solid I₂ (space group Cmce) and O₂ molecules."]}}, {"method": "r²SCAN, corrected for spin–orbit coupling", "program": "our DFT code", "structure_from": "r²SCAN", "spin_orbit_shift_from": {"formation energy": "r²SCAN+SOC in our DFT code"}, "values": {"formation energy": -0.896}, "vCPU_hours": 0.25, "longest_run": "Our DFT code, r²SCAN+SOC single point with band energies (56 atoms, 8 k-points, bands at 12 k-points): 56 s on 16 vCPUs (AMD EPYC)", "notes_on_the_results": {"notes": ["Its formation energy is from fcc Sr (space group Fm-3m, ferromagnetic in r²SCAN, unlike the real metal; the moments lower it by about 8 meV per atom), H₂ molecules, solid I₂ (space group Cmce) and O₂ molecules."]}}], "hybrid functionals": [{"method": "B3LYP", "program": "our DFT code", "values": {"formation energy": -0.775}, "vCPU_hours": 3.2, "longest_run": "Our DFT code, B3LYP relaxation (56 atoms, 6 k-points, 10 steps): 1.9 min on 32 vCPUs (AMD EPYC)"}, {"method": "HSE06", "program": "our DFT code", "values": {"formation energy": -0.78}, "vCPU_hours": 6.2, "longest_run": "Our DFT code, HSE06 relaxation (56 atoms, 6 k-points, 11 steps): 4.9 min on 32 vCPUs (Intel Xeon)", "notes_on_the_results": {"notes": ["Its formation energy is from fcc Sr (space group Fm-3m, ferromagnetic in the lowest state that our search found in HSE06, unlike the real metal; the moments lower it by about 5 meV per atom), H₂ molecules, solid I₂ (space group Cmce) and O₂ molecules."]}}, {"method": "HSE06", "program": "VASP 6.6.1", "values": {"formation energy": -0.811}}, {"method": "HSE06+D3", "program": "our DFT code", "values": {"formation energy": -0.86}, "vCPU_hours": 2.5, "longest_run": "Our DFT code, HSE06+D3 relaxation (56 atoms, 6 k-points, 9 steps): 1.8 min on 32 vCPUs (AMD EPYC)", "notes_on_the_results": {"notes": ["Its formation energy is from fcc Sr (space group Fm-3m, ferromagnetic in the lowest state that our search found in HSE06+D3, unlike the real metal; the moments lower it by about 5 meV per atom), H₂ molecules, solid I₂ (space group Cmce) and O₂ molecules."]}}, {"method": "HSEsol", "program": "our DFT code", "values": {"formation energy": -0.866}, "vCPU_hours": 16, "longest_run": "Our DFT code, HSEsol relaxation (56 atoms, 6 k-points, 11 steps): 22 min on 32 vCPUs (AMD EPYC)", "notes_on_the_results": {"notes": ["Its formation energy is from fcc Sr (space group Fm-3m, ferromagnetic in the lowest state that our search found in HSEsol, unlike the real metal), H₂ molecules, solid I₂ (space group Cmce) and O₂ molecules."]}}, {"method": "PBE0", "program": "our DFT code", "values": {"formation energy": -0.787}, "vCPU_hours": 3.1, "longest_run": "Our DFT code, PBE0 relaxation (56 atoms, 6 k-points, 8 steps): 2.2 min on 32 vCPUs (AMD EPYC)"}, {"method": "r²SCAN0", "program": "our DFT code", "values": {"formation energy": -0.829}, "vCPU_hours": 3.7, "longest_run": "Our DFT code, r²SCAN0 relaxation (56 atoms, 6 k-points, 10 steps): 2.9 min on 32 vCPUs (AMD EPYC)", "notes_on_the_results": {"notes": ["Its formation energy is from fcc Sr (space group Fm-3m, ferromagnetic in the lowest state that our search found in r²SCAN0, unlike the real metal), H₂ molecules, solid I₂ (space group Cmce) and O₂ molecules."]}}, {"method": "r²SCANh", "program": "our DFT code", "values": {"formation energy": -0.876}, "vCPU_hours": 2.7, "longest_run": "Our DFT code, r²SCAN relaxation (56 atoms, 12 k-points, 10 steps): 1.9 min on 16 vCPUs (Intel Xeon)", "notes_on_the_results": {"notes": ["Its formation energy is from fcc Sr (space group Fm-3m, ferromagnetic in the lowest state that our search found in r²SCANh, unlike the real metal; the moments lower it by about 15 meV per atom), H₂ molecules, solid I₂ (space group Cmce) and O₂ molecules."]}}, {"method": "HSE06, corrected for spin–orbit coupling", "program": "our DFT code", "structure_from": "HSE06", "spin_orbit_shift_from": {"formation energy": "r²SCAN+SOC in our DFT code"}, "values": {"formation energy": -0.766}, "vCPU_hours": 7.0, "longest_run": "Our DFT code, HSE06+SOC single point with band energies (56 atoms, 6 k-points, bands at 2 k-points): 13 min on 32 vCPUs (Intel Xeon)", "notes_on_the_results": {"notes": ["Its formation energy is from fcc Sr (space group Fm-3m, ferromagnetic in the lowest state that our search found in HSE06, unlike the real metal; the moments lower it by about 5 meV per atom), H₂ molecules, solid I₂ (space group Cmce) and O₂ molecules."]}}]}, "without_a_value": [{"methods": ["AM05 in VASP"], "why": "It ran, and gave no value of this that we count. Its report says: Elemental O couldn't be calculated in AM05, so there is no formation energy."}, {"methods": ["r²SCAN in ABINIT"]}, {"methods": ["r²SCAN-L in VASP"], "why": "Our set-up doesn't run it."}, {"methods": ["OFR2 in VASP"], "why": "Our set-up doesn't run it."}]}